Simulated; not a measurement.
{"formula": "SrClF", "space_group": "P4/nmm", "property": "relaxed structure and ground state", "method": {"name": "AM05", "program": "VASP 6.6.1", "in_general": "The crystal is relaxed with density functional theory in VASP, a plane-wave PAW code, using AM05, a GGA functional, with spin. DFT starts from a learned potential's guess (PET-MAD or PET-OMat) where that lies near the starting structure, and from the starting structure too where the guess goes far. A few collinear magnetic orders are tried wherever a moment survives, and the relaxation keeps the starting symmetry unless such an order lowers it. All this is at 0 K, for perfectly ordered crystals, without zero-point energy, spin–orbit coupling, a Hubbard U or long-range dispersion forces. VASP gives the energies, forces and stresses, and our own optimiser moves the atoms and the cell, with the stress corrected for the finite cutoff."}, "values": {"volume_Å3_per_atom": 19.71, "density_g_per_cm3": 3.99, "band_gap_eV": 5.87, "least_direct_gap_eV": 5.87, "magnetic_order": "none"}, "structure": {"origin_choice": 2, "cell": {"a": 4.116, "c": 6.98}, "sites": [["Sr", "2c", 0.25, 0.25, 0.2002], ["Cl", "2c", 0.25, 0.25, 0.6441], ["F", "2a", 0.75, 0.25, 0]], "relaxed_in": "AM05", "starting_structure": "a measured one from the Crystallography Open Database", "before_relaxation": {"space_group": "P4/nmm", "origin_choice": 2, "cell": {"a": 4.126, "c": 6.958}, "sites": [["Sr", "2c", 0.25, 0.25, 0.2015], ["Cl", "2c", 0.25, 0.25, 0.6429], ["F", "2a", 0.75, 0.25, 0]]}}, "measured": ["Measured at an unlisted temperature: a = 4.126 Å and c = 6.958 Å (Sauvage, Acta Crystallographica B, 1974; COD 9013892). The relaxed volume is 0.2% smaller. In the measured cell, the relaxed fractional coordinates put every atom within 0.01 Å of its measured place."], "notes_on_the_results": {"notes": ["Relaxed SrClF: space group P4/nmm, 6 atoms in the primitive cell, 19.71 Å³ per atom, 3.99 g/cm³", "Neighbours: Sr has 4 F at 2.49 Å and 5 Cl (1 at 3.10 and 4 at 3.11 Å). Cl has 5 Sr (1 at 3.10 and 4 at 3.11 Å). F has 4 Sr at 2.49 Å.", "Elemental Cl couldn't be calculated in AM05, so there is no formation energy.", "Elemental F couldn't be calculated in AM05, so there is no formation energy.", "Magnetism: no moments survive from a start with parallel spins.", "Band gap (AM05): 5.87 eV, direct, at Γ."]}, "run_times": {"this_calculation": ["VASP, AM05 single point, 2 runs (6 atoms): 21 s (150 k-points) and 24 s (75 k-points, spin-polarised, light settings) on 16 vCPUs (AMD EPYC).", "The learned potential PET-OMat, finite-difference Hessian to precondition DFT's relaxation (6 atoms): 9 s on 4 vCPUs (AMD EPYC).", "VASP, AM05 relaxation (6 atoms, 75 k-points, 3 steps): 29 s on 16 vCPUs (Intel Xeon).", "VASP, AM05 single point with band energies (6 atoms, 72 k-points, bands at 69 k-points): 35 s on 16 vCPUs (AMD EPYC).", "Together these used 30 vCPU-minutes."]}}